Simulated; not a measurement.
{"formula": "Ti2(PO4)2(SeO4)", "space_group": "Cc", "property": "relaxed structure and formation energy", "method": {"name": "r²SCAN", "program": "dft", "known_error": "On oxides and halides in our tests, it missed measured formation enthalpies by 0.07 eV per atom and volumes by 1% on average. Its competing phases and elements may have used any of our builds. Put on one zero, their energies agreed within 0.13 meV per atom in nine of ten, but about one magnetic run in fifty ended in another state."}, "notes": ["The hull is built from a list of measured and predicted phases of these elements, in the same method. Most of those were relaxed by a learned potential and then loosely by DFT, which in a few left the potential's cell as it was.", "In our tests the cohesive energies of 22 transition metals missed by 0.4 eV per atom on average, and a compound carries its elements' errors in proportion.", "A label such as Ti1 counts that element's sites, in the structure's order.", "Our list of phases has no other structure of this formula, so none was compared.", "In a wide-gap oxide of Ti, V, Nb, Ta, Mo or W, the gap in r²SCAN is typically 0 to 15% below the measured edge of absorption, by our tests."], "structure": {"cell": {"a": 14.808, "b": 8.633, "c": 8.859, "beta": 123.96}, "sites": [["Ti", "4a", 0, 0.2298, 0], ["Ti", "4a", 0.2181, 0.2551, 0.6437], ["P", "4a", 0.1133, 0.0237, 0.8265], ["P", "4a", 0.2492, 0.396, 0.3278], ["Se", "4a", 0.4589, 0.0944, 0.8023], ["O", "4a", 0.0258, 0.0764, 0.167], ["O", "4a", 0.05, 0.1217, 0.8828], ["O", "4a", 0.0668, 0.3181, 0.4673], ["O", "4a", 0.1441, 0.3203, 0.1735], ["O", "4a", 0.1674, 0.1298, 0.7629], ["O", "4a", 0.1955, 0.0779, 0.484], ["O", "4a", 0.2425, 0.4279, 0.7924], ["O", "4a", 0.2624, 0.3711, 0.5114], ["O", "4a", 0.3496, 0.3319, 0.3394], ["O", "4a", 0.3629, 0.1695, 0.8191], ["O", "4a", 0.4382, 0.123, 0.6037], ["O", "4a", 0.4653, 0.0925, 0.3263]], "relaxed_in": "r²SCAN", "before_relaxation": {"source": "a guess, made by putting other elements into another crystal's structure, and relaxing or resizing it with learned potentials", "space_group": "Cc", "cell": {"a": 14.912, "b": 8.628, "c": 8.895, "beta": 123.68}, "sites": [["Ti", "4a", 0, 0.2288, 0], ["Ti", "4a", 0.2146, 0.2555, 0.6457], ["P", "4a", 0.1125, 0.0268, 0.829], ["P", "4a", 0.2461, 0.3911, 0.3235], ["Se", "4a", 0.4599, 0.0991, 0.8126], ["O", "4a", 0.0312, 0.0727, 0.1649], ["O", "4a", 0.0406, 0.1239, 0.8677], ["O", "4a", 0.0616, 0.3126, 0.4859], ["O", "4a", 0.1466, 0.3129, 0.1638], ["O", "4a", 0.174, 0.1331, 0.7807], ["O", "4a", 0.1884, 0.0742, 0.4902], ["O", "4a", 0.2404, 0.4326, 0.7886], ["O", "4a", 0.2494, 0.3677, 0.4983], ["O", "4a", 0.3498, 0.3279, 0.3488], ["O", "4a", 0.3592, 0.1749, 0.8133], ["O", "4a", 0.4497, 0.1261, 0.6228], ["O", "4a", 0.4637, 0.088, 0.335]]}}, "values": {"formation_energy_eV_per_atom": -2.313, "energy_above_hull_meV_per_atom": 0, "cohesive_energy_eV_per_atom": 5.42, "band_gap_eV": 3.1, "gap_is_direct": true, "least_direct_gap_eV": 3.1, "density_g_per_cm3": 3.03, "volume_Å3_per_atom": 13.81, "magnetic_order": "none", "dimensions_of_bonding": 3, "is_polar": true, "nearest_neighbours_Å": {"P–O": 1.52, "Se–O": 1.62, "Ti–O": 1.83}, "neighbours": {"Ti1 and Ti2": "6 O at 1.83 to 2.06 Å [TiO₆ octahedron, uneven bonds, angles 83 to 97°]", "P1 and P2": "4 O at 1.52 to 1.54 Å", "Se": "4 O (1 at 1.62, 2 at 1.63 and 1 at 1.64 Å) [SeO₄ tetrahedron, angles 102 to 113°]", "O1, O2, O4, O5, O6, O7, O8 and O9": "1 P at 1.52 to 1.54 Å and 1 Ti at 1.83 to 1.98 Å (P–O–Ti 145 to 171°)", "O3, O10, O11 and O12": "1 Se at 1.62 to 1.64 Å and 1 Ti at 1.96 to 2.06 Å (Se–O–Ti 134 to 163°)"}, "lowest_mixture_of_other_formulas": [{"formula": "Ti2O(PO4)2", "space_group": "C2/m", "share_of_atoms": 0.382, "formation_energy_eV_per_atom": -2.845, "structure_is_by_analogy": true}, {"formula": "TiP2O7", "space_group": "P2_1/c", "share_of_atoms": 0.294, "formation_energy_eV_per_atom": -2.691, "structure_is_by_analogy": true}, {"formula": "Ti(SeO3)2", "space_group": "P2_1/c", "share_of_atoms": 0.265, "formation_energy_eV_per_atom": -1.634, "structure_is_from": "the Materials Project"}, {"formula": "O2", "space_group": "C2/m", "share_of_atoms": 0.059, "formation_energy_eV_per_atom": -0.028, "structure_is_from": "the Materials Project"}], "energy_above_that_mixture_meV_per_atom": 0}, "notes_on_the_results": {"notes": ["DFT reaches this structure both by itself and after a learned potential has taken the relaxation's first steps. No distortion of lower symmetry was looked for, except any that an order of spins or orbitals brings, so the crystal may be unstable against one.", "Through its 6 O, each Ti shares corners with 4 P and 2 Se. Through its 4 O, each P shares corners with 4 Ti. Through its 4 O, Se shares corners with 4 Ti.", "The formation energy is relative to ω-Ti (lower in r²SCAN than its usual form), black P (measured enthalpies usually start from red P or else from white P, which lies higher), trigonal Se and O₂ molecules.", "The relaxed crystal is itself among the listed phases, one built by analogy with a form of Ti₂P₂SO₁₂.", "No moments survive from a start with parallel spins.", "The band gap is direct, at the zone-boundary point k = (1, 0, 0). Here k is in the reciprocal axes of the conventional cell."]}, "run_times": {"relaxation_and_ground_state": ["The learned potential PET-MAD, first guess at the structure, which DFT may not use (34 atoms): 21 s on 4 vCPUs (AMD EPYC).", "r²SCAN single point, 3 runs (34 atoms): from 18 s to 33 s (both of those: 24 k-points, spin-polarised) on 16 vCPUs (AMD EPYC), summing to 77 s.", "r²SCAN relaxation, 2 runs (34 atoms): 21 s (16 k-points, 7 steps) and 22 s (24 k-points, 6 steps) on 16 vCPUs (AMD EPYC).", "r²SCAN single point with band energies, 2 runs (34 atoms, 24 k-points): 24 s (bands at 34 k-points) and 36 s (bands at 73 k-points) on 16 vCPUs (AMD EPYC).", "Together these used 49 vCPU-minutes."]}}